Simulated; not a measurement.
{"subject": "A step of wet etching: the Si–Si bond of SiF–Si at a corner of a ten-atom cage cut from silicon and capped with H, as on a (111) face, attacked in water by water, with 3 further water molecules", "context": "The cluster is a free molecule that stands for one site of silicon, with no lattice to hold it. The etchant is met in rinses and every aqueous bath. Clusters and etchants are crossed systematically, so this needn't be a workable etch, and one step's rate isn't a film's etch rate.", "cluster_smiles": "F[Si:1]12[SiH2][SiH]3[SiH2][SiH]([SiH2][SiH]([SiH2]3)[SiH2:2]1)[SiH2]2", "etchant_smiles": "[OH2:3]", "numbered_atoms": "1 is the centre, 2 leaves it, and 3 or an atom like it attacks. Protons on N, O, S and halogens are free to move, so the names are of the starting forms.", "total_charge": 0, "method": {"search": "A learned potential (OrbMol-v2), with a correction for the solvent that we fitted to DFT, searched at random for the complexes, intermediates and saddles, with protons passing directly or by way of the other molecules. It kept only paths on which the named etchant breaks the named bond, though a water may bind the centre too, and which leave the cluster's other bonds whole. So an attack by another of the molecules, on another bond or on a capping group may be faster. Most of that search ran on a quicker network that we taught to copy the potential, which then refined the lowest. All structures are closed shells, so no path by way of radicals, or of the solid's own electrons and holes, was searched.", "structures_and_vibrations": "B3LYP-D4 in PySCF, in a C-PCM continuum of water with SMD's radii (but at least 2 Å for metals), then converged the lowest candidates, followed each saddle downhill to both its ends by relaxations in short steps, and gave the vibrations, by differences of its forces. Its basis is def2-SVP on H to F, and def2-TZVP on heavier atoms without the main groups' f functions, with diffuse functions on N, chalcogens and halogens. Every structure, vibration and energy here is from DFT or beyond. ", "energies": "Final energies are single points by PySCF, in the def2-TZVPD basis with density fitting, in SMD's continuum of water at 25 °C, with SMD18's radii for Br and I and at least 2 Å for each metal. Elements past Kr have def2's scalar-relativistic core potentials, and there is no other relativity, no spin–orbit coupling and no counterpoise correction. The second continuum is C-PCM, with 1.2 times the van der Waals radii (1.32 Å for H, and at least 2.4 Å for metals) and no surface tensions. The values in a vacuum are on the same structures. There most ions with two or more negative charges don't bind their last electrons, which only the basis holds in. CCSD(T) is a composite estimate of its basis limit in a vacuum, with ωB97M-V's solvation energy added: Hartree–Fock in quadruple zeta, MP2's correlation extrapolated from triple and quadruple zeta (both by PySCF), and Psi4's DLPNO-CCSD(T) less its local MP2 in triple zeta, with its normal cut-offs, but for a tight one on pairs and looser ones on triples. The bases are jun-cc-pV(n+d)Z for H, B to F and Al to Cl, cc-pwCVnZ for the d block, and aug-cc-pwCVnZ less its highest diffuse shell for the heavier p block, with core potentials from Cu on. The d block's outer cores and the heavier p block's d shells are correlated, and other cores are frozen. On 14 small reactions of ours, the local approximation was 0.014 eV (0.6% of their mean size) from canonical CCSD(T) on average, and at most 0.04 eV (3%), and bound every complex a little too weakly.", "charges_and_bond_orders": "Charges, Wiberg's bond orders (both in intrinsic atomic orbitals) and frontier levels are ωB97M-V's in SMD. Atoms are numbered by their lines in that point's own structure, and angles are in degrees.", "free_energies": "A free energy adds to each method's energy the zero-point and thermal terms of a rigid rotor and harmonic oscillator, with Grimme's free-rotor entropy for soft modes, at 1 mol/L. Each state is the lowest arrangement that was found for it, with no symmetry number or entropy of conformers, so values are for one bond. Changes of conformer and of hydrogen bonds, the moves of protons away from an intermediate's centre or within the reactants' and products' complexes, and a metal's uptake of water are all taken to be fast.", "barriers_and_rates": "The barrier is the largest rise in free energy along the path, from the separate reactants, their complex, or any intermediate that is reached before that rise's top. B3LYP-D4, with estimated thermal terms, judges which minima off the path are so reached. But where such a minimum seemed deep enough to raise the barrier, and its way in lay within about 30 kJ/mol of that top, ωB97M-V at 25 °C settles it for all methods. Every method's barrier is along the path that is lowest by ωB97M-V, which needn't be its own lowest. Rates are Eyring's, with no tunnelling or recrossing. The continuum is that of pure water at 25 °C at every temperature, which is a rough stand-in for a hot or concentrated bath, and its own entropy is counted in the energy. Bringing molecules together costs a gas's entropy here, so a barrier from the separate reactants probably grows too fast with temperature, by roughly 15 kJ/mol in 100 K, and these rates give no reliable activation energy."}, "known_errors": "These calculations missed their check against measurements, in every method. On 31 measured rates of molecules in water, ωB97M-V's barriers are 13 kJ/mol (17%) off on average, which is over a hundredfold in rate. It orders 49 of 53 clearly different pairs of molecules' rates rightly, but its differences are about as far off as the measured ones are large. Against 19 etch rates of Si, Ge and their compounds, each taken as one site's barrier, it's 27 kJ/mol (30%) off, and orders only 16 of 21 clear pairs rightly, so it doesn't predict selectivities. Its 22 activation energies are 30 kJ/mol (51%) too low on average. No molecule tested an oxidation, fluoride's attack on Si, or any bond of Si or Ge but Si–O, and nothing tested HfO₂, ZrO₂, a low-k film or any III–V compound but AlN. For Si–Si and Si–H bonds, ωB97M-V's barriers are 4 kJ/mol (5%) off on average against five etch rates of silicon, in baths with no oxidant. In our own tests, three new searches in place of the one, with an earlier and less thorough way of following them up, moved 102 barriers by 4 kJ/mol (6%) on average, 13 of them by over 10, and by at most 26. Converging and vibrating the structures again in a triple-zeta basis on every atom moved 21 smaller cases' barriers by 1.2 kJ/mol (1.4%) on average, and by at most 4. The forces leave out the grid's response. Adding it, on a finer grid, moved 34 structures' free energies by 0.3 kJ/mol on average (0.4% of a typical barrier), and by at most 3.", "separate_reactants": {"about": "The zero of every level is the cluster alone at 1 mol/L, and the etchant together with its waters at 13.8 mol/L, which is pure water's 55.3 shared among such clusters, each in the continuum.", "cluster": {"centre": "Si2", "centre's_charge": 0.58, "centre's_neighbours": [{"atoms": "Si2–Si10", "group": "SiH₂(Si), which leaves", "length_ang": 2.349, "bond_order": 0.96, "charge": 0.2}, {"atoms": "Si2–F1", "group": "F", "length_ang": 1.654, "bond_order": 0.59, "charge": -0.59, "hydrogen_bonds_accepted": 0, "angle_from_the_leaving_atom": 108}, {"atoms": "Si2–Si3", "group": "SiH₂(Si)", "length_ang": 2.35, "bond_order": 0.96, "charge": 0.2, "angle_from_the_leaving_atom": 110}, {"atoms": "Si2–Si11", "group": "SiH₂(Si)", "length_ang": 2.35, "bond_order": 0.96, "charge": 0.2, "angle_from_the_leaving_atom": 110}], "highest_filled_eV": -9.364, "lowest_empty_eV": -0.008}, "etchant_with_its_waters": {"molecules": "4 H₂O", "highest_filled_eV": -11.552}}, "mechanism": "associative: the centre takes a new group, and the bond breaks afterwards", "lowest_path_found": [{"point": "the reactants' complex", "molecules": "Si₁₀H₁₅F + 4 H₂O", "free_energy_at_25_C_kJ_per_mol": {"ωB97M-V": 23.0, "PBE0-D3(BJ)": 20.9, "r²SCAN-D4": 22.4, "LC-ωPBE-D3(BJ)": 23.1, "ωB97M-V in C-PCM": 29.4}, "energy_without_thermal_terms_by_ωB97M-V_kJ_per_mol": -20.9, "centre": "Si2", "centre's_charge": 0.56, "centre's_neighbours": [{"atoms": "Si2–Si10", "group": "SiH₂(Si), which leaves", "length_ang": 2.349, "bond_order": 0.97, "charge": 0.22}, {"atoms": "Si2–F1", "group": "F", "length_ang": 1.664, "bond_order": 0.58, "charge": -0.57, "hydrogen_bonds_accepted": 1, "angle_from_the_leaving_atom": 108}, {"atoms": "Si2–Si3", "group": "SiH₂(Si)", "length_ang": 2.349, "bond_order": 0.97, "charge": 0.21, "angle_from_the_leaving_atom": 111}, {"atoms": "Si2–Si11", "group": "SiH₂(Si)", "length_ang": 2.348, "bond_order": 0.97, "charge": 0.2, "angle_from_the_leaving_atom": 111}]}, {"point": "saddle 1", "what": "Between the two ends of its descents, Si2–O14 forms.", "unstable_mode_per_cm": "73i", "that_mode_mostly_changes": ["Si2–O14"], "free_energy_at_25_C_kJ_per_mol": {"ωB97M-V": 78.9, "PBE0-D3(BJ)": 81.1, "r²SCAN-D4": 75.9, "LC-ωPBE-D3(BJ)": 84.7, "ωB97M-V in C-PCM": 84.2}, "energy_without_thermal_terms_by_ωB97M-V_kJ_per_mol": 32.5, "centre": "Si2", "centre's_charge": 0.72, "centre's_neighbours": [{"atoms": "Si2–Si10", "group": "SiH₂(Si), which leaves", "length_ang": 2.425, "bond_order": 0.87, "charge": 0.11}, {"atoms": "Si2–F1", "group": "F", "length_ang": 1.753, "bond_order": 0.44, "charge": -0.62, "hydrogen_bonds_accepted": 1, "angle_from_the_leaving_atom": 154}, {"atoms": "Si2–Si3", "group": "SiH₂(Si)", "length_ang": 2.347, "bond_order": 0.96, "charge": 0.18, "angle_from_the_leaving_atom": 104}, {"atoms": "Si2–Si11", "group": "SiH₂(Si)", "length_ang": 2.407, "bond_order": 0.88, "charge": 0.15, "angle_from_the_leaving_atom": 95}, {"atoms": "Si2–O14", "group": "OH₂", "length_ang": 1.897, "bond_order": 0.45, "charge": -0.71, "hydrogen_bonds_accepted": 0, "angle_from_the_leaving_atom": 85}]}, {"point": "intermediate 1", "what": "an adduct", "molecules": "Si₁₀H₁₇OF + 3 H₂O", "free_energy_at_25_C_kJ_per_mol": {"ωB97M-V": 68.9, "PBE0-D3(BJ)": 70.7, "r²SCAN-D4": 64.7, "LC-ωPBE-D3(BJ)": 74.0, "ωB97M-V in C-PCM": 74.7}, "energy_without_thermal_terms_by_ωB97M-V_kJ_per_mol": 21.1, "centre": "Si2", "centre's_charge": 0.77, "centre's_neighbours": [{"atoms": "Si2–Si10", "group": "SiH₂(Si), which leaves", "length_ang": 2.361, "bond_order": 0.93, "charge": 0.18}, {"atoms": "Si2–F1", "group": "F", "length_ang": 1.792, "bond_order": 0.37, "charge": -0.64, "hydrogen_bonds_accepted": 1, "angle_from_the_leaving_atom": 90}, {"atoms": "Si2–Si3", "group": "SiH₂(Si)", "length_ang": 2.359, "bond_order": 0.93, "charge": 0.17, "angle_from_the_leaving_atom": 123}, {"atoms": "Si2–Si11", "group": "SiH₂(Si)", "length_ang": 2.479, "bond_order": 0.8, "charge": 0.03, "angle_from_the_leaving_atom": 94}, {"atoms": "Si2–O15", "group": "OH₂", "length_ang": 1.788, "bond_order": 0.55, "charge": -0.7, "hydrogen_bonds_accepted": 0, "angle_from_the_leaving_atom": 119}]}, {"point": "saddle 2", "what": "Between the two ends of its descents, Si2–Si10 breaks, H31 moves from O12 to Si10 and H32 moves from O13 to O12.", "unstable_mode_per_cm": "109i", "that_mode_mostly_changes": ["Si2–Si10", "Si10–H31"], "free_energy_at_25_C_kJ_per_mol": {"ωB97M-V": 101.6, "PBE0-D3(BJ)": 105.7, "r²SCAN-D4": 101.9, "LC-ωPBE-D3(BJ)": 117.9, "ωB97M-V in C-PCM": 113.0}, "energy_without_thermal_terms_by_ωB97M-V_kJ_per_mol": 60.8, "centre": "Si2", "centre's_charge": 1.08, "centre's_neighbours": [{"atoms": "Si2–Si10", "group": "SiH₂(Si), which leaves", "length_ang": 3.635, "bond_order": 0.1, "charge": -0.35}, {"atoms": "Si2–F1", "group": "F", "length_ang": 1.662, "bond_order": 0.56, "charge": -0.61, "hydrogen_bonds_accepted": 0, "angle_from_the_leaving_atom": 168}, {"atoms": "Si2–Si3", "group": "SiH₂(Si)", "length_ang": 2.35, "bond_order": 0.95, "charge": 0.18, "angle_from_the_leaving_atom": 75}, {"atoms": "Si2–Si11", "group": "SiH₂(Si)", "length_ang": 2.352, "bond_order": 0.94, "charge": 0.16, "angle_from_the_leaving_atom": 73}, {"atoms": "Si2–O13", "group": "OH", "length_ang": 1.671, "bond_order": 0.74, "charge": -0.85, "hydrogen_bonds_accepted": 1, "angle_from_the_leaving_atom": 89}], "other_changing_bonds": [{"atoms": "Si10–H31", "length_ang": 2.38, "bond_order": 0.09}, {"atoms": "O12–H32", "length_ang": 1.032, "bond_order": 0.64}, {"atoms": "O13–H32", "length_ang": 1.515, "bond_order": 0.18}], "other_imaginary_modes_counted_as_real_per_cm": ["94i", "68i"]}, {"point": "the products' complex", "molecules": "Si₁₀H₁₇OF + 3 H₂O", "free_energy_at_25_C_kJ_per_mol": {"ωB97M-V": -58.7, "PBE0-D3(BJ)": -37.9, "r²SCAN-D4": -50.8, "LC-ωPBE-D3(BJ)": -47.2, "ωB97M-V in C-PCM": -54.7}, "energy_without_thermal_terms_by_ωB97M-V_kJ_per_mol": -99.2, "centre": "Si2", "centre's_charge": 1.12, "centre's_neighbours": [{"atoms": "Si2–Si10", "group": "SiH₃(Si), which leaves", "length_ang": 4.332, "bond_order": 0, "charge": 0.41}, {"atoms": "Si2–F1", "group": "F", "length_ang": 1.647, "bond_order": 0.59, "charge": -0.59, "hydrogen_bonds_accepted": 0}, {"atoms": "Si2–Si3", "group": "SiH₂(Si)", "length_ang": 2.36, "bond_order": 0.94, "charge": 0.17}, {"atoms": "Si2–Si11", "group": "SiH₂(Si)", "length_ang": 2.365, "bond_order": 0.93, "charge": 0.15}, {"atoms": "Si2–O14", "group": "OH", "length_ang": 1.644, "bond_order": 0.81, "charge": -0.89, "hydrogen_bonds_accepted": 1}]}], "barrier": {"at_25_C_kJ_per_mol": {"ωB97M-V": 101.6, "PBE0-D3(BJ)": 105.7, "r²SCAN-D4": 101.9, "LC-ωPBE-D3(BJ)": 117.9, "ωB97M-V in C-PCM": 113.0}, "range_over_the_methods_kJ_per_mol": 16.3, "that_range_as_percent_of_ωB97M-V's_barrier": 16, "by_ωB97M-V_it_runs": "from the separate reactants to saddle 2", "its_parts_by_ωB97M-V_kJ_per_mol": {"energy_in_a_vacuum": 125.7, "the_continuum": -64.9, "zero_point_energy": -2.5, "thermal_enthalpy": 1.5, "minus_T_times_entropy": 41.7}, "the_same_rise_by_the_structures'_B3LYP-D4_kJ_per_mol": 119.2}, "rates": [{"celsius": 25, "barrier_by_ωB97M-V_kJ_per_mol": 101.6, "log10_of_the_rate_per_second_in_pure_water": {"ωB97M-V": -5.0, "PBE0-D3(BJ)": -5.7, "r²SCAN-D4": -5.1, "LC-ωPBE-D3(BJ)": -7.9, "ωB97M-V in C-PCM": -7.0}}, {"celsius": 80, "barrier_by_ωB97M-V_kJ_per_mol": 110.4, "log10_of_the_rate_per_second_in_pure_water": {"ωB97M-V": -3.5, "PBE0-D3(BJ)": -4.1, "r²SCAN-D4": -3.5, "LC-ωPBE-D3(BJ)": -5.9, "ωB97M-V in C-PCM": -5.2}}, {"celsius": 160, "barrier_by_ωB97M-V_kJ_per_mol": 123.6, "log10_of_the_rate_per_second_in_pure_water": {"ωB97M-V": -1.9, "PBE0-D3(BJ)": -2.4, "r²SCAN-D4": -2.0, "LC-ωPBE-D3(BJ)": -3.9, "ωB97M-V in C-PCM": -3.3}}], "another_path": {"mechanism": "associative: the centre takes a new group, and the bond breaks afterwards", "points": ["the reactants' complex", "saddle 1", "intermediate 1", {"point": "held point 1", "what": "No lower saddle was found for this part, in which Si2–Si10 breaks and H36 moves from O14 to O13. In its place this is the structure relaxed with Si2–Si10 held apart, from which DFT falls to the bonded side when it's let go.", "force_left_on_that_bond_eV_per_ang": 0.1, "free_energy_at_25_C_kJ_per_mol": {"ωB97M-V": 110.4, "PBE0-D3(BJ)": 114.6, "r²SCAN-D4": 107.4, "LC-ωPBE-D3(BJ)": 130.5, "ωB97M-V in C-PCM": 126.9}, "energy_without_thermal_terms_by_ωB97M-V_kJ_per_mol": 68.8, "centre": "Si2", "centre's_charge": 1.12, "centre's_neighbours": [{"atoms": "Si2–Si10", "group": "SiH₂(Si), which leaves", "length_ang": 4.217, "bond_order": 0, "charge": -0.35}, {"atoms": "Si2–F1", "group": "F", "length_ang": 1.643, "bond_order": 0.6, "charge": -0.59, "hydrogen_bonds_accepted": 0, "angle_from_the_leaving_atom": 169}, {"atoms": "Si2–Si3", "group": "SiH₂(Si)", "length_ang": 2.358, "bond_order": 0.93, "charge": 0.15, "angle_from_the_leaving_atom": 71}, {"atoms": "Si2–Si11", "group": "SiH₂(Si)", "length_ang": 2.36, "bond_order": 0.94, "charge": 0.17, "angle_from_the_leaving_atom": 72}, {"atoms": "Si2–O14", "group": "OH", "length_ang": 1.667, "bond_order": 0.73, "charge": -0.86, "hydrogen_bonds_accepted": 1, "angle_from_the_leaving_atom": 89}]}, {"point": "intermediate 2", "what": "an intermediate with the bond broken and a new group on the centre", "molecules": "Si₁₀H₁₆OF⁻ + H₃O⁺ + 2 H₂O", "free_energy_at_25_C_kJ_per_mol": {"ωB97M-V": 92.7, "PBE0-D3(BJ)": 91.0, "r²SCAN-D4": 85.0, "LC-ωPBE-D3(BJ)": 110.7, "ωB97M-V in C-PCM": 106.1}, "energy_without_thermal_terms_by_ωB97M-V_kJ_per_mol": 53.7, "centre": "Si2", "centre's_charge": 1.14, "centre's_neighbours": [{"atoms": "Si2–Si10", "group": "SiH₂(Si), which leaves", "length_ang": 4.163, "bond_order": 0, "charge": -0.26}, {"atoms": "Si2–F1", "group": "F", "length_ang": 1.641, "bond_order": 0.61, "charge": -0.59, "hydrogen_bonds_accepted": 0, "angle_from_the_leaving_atom": 141}, {"atoms": "Si2–Si3", "group": "SiH₂(Si)", "length_ang": 2.368, "bond_order": 0.93, "charge": 0.15, "angle_from_the_leaving_atom": 79}, {"atoms": "Si2–Si11", "group": "SiH₂(Si)", "length_ang": 2.356, "bond_order": 0.92, "charge": 0.16, "angle_from_the_leaving_atom": 105}, {"atoms": "Si2–O14", "group": "OH", "length_ang": 1.652, "bond_order": 0.75, "charge": -0.88, "hydrogen_bonds_accepted": 1, "angle_from_the_leaving_atom": 42}], "imaginary_modes_counted_as_real_per_cm": ["23i"]}, {"point": "saddle 3", "what": "Between the two ends of its descents, H35 moves from O15 to O14 and H36 moves from O14 to Si10.", "unstable_mode_per_cm": "656i", "that_mode_mostly_changes": ["O14–H36", "Si10–H36"], "free_energy_at_25_C_kJ_per_mol": {"ωB97M-V": 90.3, "PBE0-D3(BJ)": 85.6, "r²SCAN-D4": 76.0, "LC-ωPBE-D3(BJ)": 104.5, "ωB97M-V in C-PCM": 102.9}, "energy_without_thermal_terms_by_ωB97M-V_kJ_per_mol": 60.7, "note": "By ωB97M-V, with the thermal terms, it lies under a neighbouring minimum, and so is no barrier from that side.", "centre": "Si2", "centre's_charge": 1.15, "centre's_neighbours": [{"atoms": "Si2–Si10", "group": "SiH₂(Si), which leaves", "length_ang": 4.123, "bond_order": 0, "charge": -0.15}, {"atoms": "Si2–F1", "group": "F", "length_ang": 1.645, "bond_order": 0.6, "charge": -0.59, "hydrogen_bonds_accepted": 0, "angle_from_the_leaving_atom": 139}, {"atoms": "Si2–Si3", "group": "SiH₂(Si)", "length_ang": 2.37, "bond_order": 0.92, "charge": 0.15, "angle_from_the_leaving_atom": 79}, {"atoms": "Si2–Si11", "group": "SiH₂(Si)", "length_ang": 2.355, "bond_order": 0.92, "charge": 0.15, "angle_from_the_leaving_atom": 107}, {"atoms": "Si2–O14", "group": "OH", "length_ang": 1.637, "bond_order": 0.8, "charge": -0.91, "hydrogen_bonds_accepted": 1, "angle_from_the_leaving_atom": 40}], "other_changing_bonds": [{"atoms": "Si10–H36", "length_ang": 1.914, "bond_order": 0.43}, {"atoms": "O14–H35", "length_ang": 1.496, "bond_order": 0.2}, {"atoms": "O14–H36", "length_ang": 1.153, "bond_order": 0.47}, {"atoms": "O15–H35", "length_ang": 1.037, "bond_order": 0.63}]}, "the products' complex"], "barrier_at_25_C_kJ_per_mol": {"ωB97M-V": 110.4, "PBE0-D3(BJ)": 114.6, "r²SCAN-D4": 107.4, "LC-ωPBE-D3(BJ)": 130.5, "ωB97M-V in C-PCM": 126.9}}, "net_reaction": {"about": "That bond's reaction with the neutral reagent, between separate molecules in the continuum with no explicit water, each at 1 mol/L but for water, which is pure. Against eight measured equilibria, ωB97M-V's net reactions are 28 kJ/mol (109%) too favourable for the four in which HF replaces a borate's OH, and 6 (47%) off on average for the rest.", "smiles": "F[Si]12[SiH2][SiH]3[SiH2][SiH]([SiH2][SiH]([SiH2]3)[SiH2]1)[SiH2]2 + O >> O[Si]1(F)[SiH2][SiH]2[SiH2][SiH]([SiH3])[SiH2][SiH]([SiH2]2)[SiH2]1", "free_energy_at_25_C_kJ_per_mol": {"ωB97M-V": -60.0, "PBE0-D3(BJ)": -38.3, "r²SCAN-D4": -51.3, "LC-ωPBE-D3(BJ)": -45.9, "CCSD(T)": -49.3, "ωB97M-V in C-PCM": -61.3}, "energy_without_thermal_terms_by_ωB97M-V_kJ_per_mol": -82.3}, "other_saddles_or_held_points": {"about": "These are the structures' own B3LYP-D4 energies, with no thermal terms, above the reactants' complex. None is on the paths above.", "list": [{"between": ["intermediate 1", "a side reaction's product"], "is_a_saddle": true, "energy_kJ_per_mol": 63.8, "changing_bonds_ang": ["F–Si 1.90", "F–H 1.52", "O–H 1.59", "O–H 1.17", "O–H 1.25"]}, {"between": ["an adduct", "a side reaction's product"], "is_a_saddle": true, "energy_kJ_per_mol": 63.9, "changing_bonds_ang": ["F–Si 1.90", "F–H 1.52", "O–H 1.24", "O–H 1.18"]}, {"between": ["intermediate 2", "an adduct"], "is_a_saddle": false, "energy_kJ_per_mol": 84.8, "changing_bonds_ang": ["Si–Si 3.82"]}, {"between": ["the products' complex", "an adduct"], "is_a_saddle": true, "energy_kJ_per_mol": 89.1, "changing_bonds_ang": ["Si–Si 3.70", "Si–H 2.39"]}, {"between": ["the reactants' complex", "intermediate 2"], "is_a_saddle": false, "energy_kJ_per_mol": 113.1, "changing_bonds_ang": ["Si–Si 4.62"]}]}, "starts_in_the_search": 9210, "series": ["A bond at a corner of a ten-atom cage cut from silicon and capped with H, as on a (111) face, in which what changes is the centre's groups", "Si–Si bonds of a centre with F in cages cut from silicon, in which what changes is the site", "SiF–Si at a corner of a ten-atom cage cut from silicon and capped with H, as on a (111) face with each etchant"], "structures_ang": {"the separate cluster": ["F 1.876 -2.134 2.765", "Si 1.092 -1.247 1.609", "Si -1.159 -1.917 1.536", "Si -2.263 -0.641 -0.101", "Si -1.252 -1.003 -2.188", "Si 1.004 -0.361 -2.099", "Si 1.149 1.914 -1.541", "Si 0.135 2.288 0.543", "Si -2.117 1.635 0.453", "Si 1.247 1.026 2.183", "Si 2.115 -1.638 -0.469", "H -1.791 -1.705 2.868", "H -1.241 -3.365 1.202", "H -3.694 -1.060 -0.152", "H -1.957 -0.202 -3.227", "H -1.356 -2.441 -2.560", "H 1.651 -0.600 -3.421", "H 0.465 2.729 -2.583", "H 2.577 2.332 -1.489", "H 0.230 3.733 0.900", "H -2.766 1.877 1.772", "H -2.832 2.444 -0.571", "H 0.624 1.248 3.517", "H 2.680 1.425 2.260", "H 2.031 -3.086 -0.804", "H 3.552 -1.252 -0.402"], "the reactants' complex": ["F 2.063 -2.045 -0.205", "Si 1.489 -0.483 -0.151", "Si 1.251 0.150 2.099", "Si 0.466 2.364 2.159", "Si -1.608 2.477 1.064", "Si -1.364 1.809 -1.174", "Si 0.172 3.221 -2.249", "Si 2.249 3.110 -1.160", "Si 2.004 3.770 1.079", "Si 3.046 0.901 -1.236", "Si -0.594 -0.411 -1.233", "O -1.558 -4.277 -1.654", "O 0.302 -4.255 0.381", "O -1.579 -3.180 2.062", "O -3.489 -3.385 0.098", "H 2.561 0.038 2.797", "H 0.279 -0.756 2.770", "H 0.311 2.779 3.583", "H -2.124 3.872 1.117", "H -2.589 1.592 1.751", "H -2.683 1.877 -1.866", "H -0.333 4.621 -2.220", "H 0.327 2.812 -3.673", "H 3.231 3.999 -1.847", "H 3.321 3.707 1.772", "H 1.517 5.176 1.134", "H 4.363 0.799 -0.550", "H 3.212 0.455 -2.647", "H -1.556 -1.297 -0.531", "H -0.447 -0.878 -2.639", "H -1.801 -5.161 -1.965", "H -2.321 -3.978 -1.098", "H -0.291 -4.299 -0.409", "H 0.979 -3.596 0.153", "H -1.327 -2.271 2.285", "H -0.830 -3.526 1.514", "H -3.790 -2.501 -0.161", "H -2.862 -3.231 0.849"], "saddle 1": ["F -2.386 0.963 -0.712", "Si -0.684 0.590 -0.515", "Si -0.528 0.555 1.827", "Si 0.630 -1.295 2.691", "Si -0.340 -3.290 1.928", "Si -0.167 -3.411 -0.408", "Si 2.096 -3.352 -1.002", "Si 2.925 -1.267 -0.339", "Si 2.867 -1.179 2.002", "Si 1.625 0.475 -1.245", "Si -1.276 -1.577 -1.380", "O -2.371 4.155 -0.226", "O -4.096 2.359 0.910", "O -0.520 2.446 -0.875", "O 0.567 3.395 -3.052", "H 0.158 1.792 2.302", "H -1.893 0.572 2.431", "H 0.557 -1.245 4.182", "H -1.772 -3.335 2.338", "H 0.341 -4.455 2.560", "H -0.789 -4.685 -0.879", "H 2.856 -4.454 -0.346", "H 2.238 -3.519 -2.476", "H 4.336 -1.110 -0.806", "H 3.471 0.093 2.490", "H 3.652 -2.303 2.588", "H 2.394 1.728 -0.968", "H 1.692 0.298 -2.730", "H -2.737 -1.868 -1.264", "H -0.974 -1.633 -2.845", "H -2.006 4.807 0.393", "H -3.044 3.645 0.289", "H -3.921 2.163 1.843", "H -3.573 1.695 0.414", "H -1.272 3.089 -0.638", "H -0.073 2.786 -1.713", "H 0.506 2.787 -3.807", "H 1.515 3.584 -2.962"], "intermediate 1": ["F 0.269 -1.962 1.628", "Si -0.353 -0.571 0.685", "Si 1.641 0.619 1.105", "Si 2.831 1.099 -0.866", "Si 1.743 2.875 -1.940", "Si -0.455 2.188 -2.374", "Si -0.284 0.517 -4.007", "Si 0.728 -1.339 -2.998", "Si 2.887 -0.783 -2.267", "Si -0.628 -1.983 -1.187", "Si -1.464 1.355 -0.412", "O -1.677 -1.921 4.081", "O -3.620 1.040 2.298", "O 1.012 -2.244 4.211", "O -1.620 -0.545 1.945", "H 2.560 -0.094 2.039", "H 1.310 1.925 1.749", "H 4.229 1.488 -0.514", "H 2.441 3.246 -3.204", "H 1.764 4.068 -1.048", "H -1.234 3.340 -2.923", "H 0.511 0.997 -5.173", "H -1.630 0.122 -4.513", "H 0.820 -2.470 -3.970", "H 3.483 -1.936 -1.534", "H 3.759 -0.507 -3.444", "H -2.044 -1.909 -1.658", "H -0.355 -3.418 -0.888", "H -1.572 2.557 0.480", "H -2.880 1.065 -0.814", "H -2.043 -1.374 4.794", "H 0.940 -2.181 3.234", "H -3.393 1.982 2.358", "H -4.302 0.991 1.608", "H 1.354 -3.134 4.386", "H -0.730 -2.086 4.325", "H -2.386 0.119 2.012", "H -1.612 -1.136 2.799"], "saddle 2": ["F 0.954 1.969 -2.522", "Si 0.150 0.817 -1.634", "Si -0.521 2.059 0.245", "Si 1.088 2.006 1.960", "Si 3.185 1.495 1.038", "Si 3.202 -0.716 0.255", "Si 2.588 -2.164 1.993", "Si 0.396 -1.682 2.665", "Si 0.512 0.453 3.620", "Si -1.022 -1.638 0.778", "Si 1.742 -0.912 -1.581", "O -3.248 -0.298 -1.339", "O -1.176 0.452 -2.584", "O -0.657 -1.208 -4.564", "O -4.644 1.618 -0.443", "H -0.604 3.476 -0.231", "H -1.873 1.697 0.739", "H 1.149 3.380 2.543", "H 4.242 1.664 2.076", "H 3.495 2.439 -0.073", "H 4.577 -1.043 -0.230", "H 3.579 -2.023 3.100", "H 2.699 -3.566 1.494", "H 0.074 -2.639 3.775", "H -0.804 0.866 4.191", "H 1.507 0.545 4.729", "H -2.326 -1.788 1.559", "H -0.863 -3.096 0.376", "H 1.124 -2.260 -1.653", "H 2.564 -0.746 -2.819", "H -2.730 -0.679 -0.574", "H -2.490 0.066 -1.938", "H -1.024 -0.169 -3.360", "H -3.808 0.501 -0.975", "H -1.253 -1.133 -5.326", "H -0.739 -2.131 -4.274", "H -4.100 2.178 0.137", "H -4.948 2.209 -1.153"], "the products' complex": ["F -1.800 -0.701 -3.077", "Si -1.513 -0.290 -1.509", "Si -0.631 1.893 -1.668", "Si 1.679 1.886 -2.137", "Si 2.341 -0.208 -2.968", "Si 2.075 -1.855 -1.316", "Si 3.341 -1.296 0.580", "Si 2.691 0.784 1.452", "Si 2.921 2.420 -0.216", "Si 0.473 0.721 2.207", "Si -0.193 -2.086 -0.718", "O -3.407 1.355 1.546", "O -3.682 -2.317 0.651", "O -2.963 -0.214 -0.738", "O -3.194 -0.989 2.983", "H -0.912 2.657 -0.424", "H -1.349 2.558 -2.792", "H 1.944 2.930 -3.169", "H 1.522 -0.555 -4.163", "H 3.768 -0.149 -3.388", "H 2.557 -3.164 -1.844", "H 3.176 -2.355 1.614", "H 4.783 -1.233 0.212", "H 3.571 1.131 2.606", "H 4.360 2.532 -0.586", "H 2.478 3.744 0.304", "H 0.263 -0.357 3.208", "H 0.076 2.023 2.803", "H -0.737 -3.322 -1.346", "H -0.324 -2.223 0.756", "H -2.723 2.035 1.636", "H -3.230 0.931 0.679", "H -4.624 -2.545 0.617", "H -3.534 -1.931 1.553", "H -3.301 -1.042 -0.272", "H -0.425 0.455 1.058", "H -3.189 -0.090 2.571", "H -2.287 -1.132 3.295"], "held point 1": ["F -2.319 -1.018 -1.720", "Si -1.392 -0.830 -0.376", "Si -0.915 1.479 -0.362", "Si 0.999 2.017 -1.622", "Si 1.534 0.227 -3.042", "Si 2.181 -1.632 -1.763", "Si 3.941 -1.062 -0.319", "Si 3.325 0.646 1.168", "Si 2.812 2.476 -0.208", "Si 1.524 -0.015 2.559", "Si 0.313 -2.448 -0.587", "O -1.274 -1.806 3.075", "O -4.647 0.001 1.141", "O -2.460 -1.231 0.840", "O -5.041 1.090 -1.094", "H -0.818 1.988 1.030", "H -2.100 2.136 -0.995", "H 0.673 3.215 -2.452", "H 0.362 -0.123 -3.896", "H 2.648 0.624 -3.948", "H 2.621 -2.718 -2.689", "H 4.334 -2.301 0.417", "H 5.112 -0.686 -1.166", "H 4.609 1.044 1.842", "H 3.968 2.873 -1.066", "H 2.458 3.675 0.608", "H 2.413 -0.779 3.539", "H 1.459 1.289 3.347", "H -0.304 -3.543 -1.395", "H 0.681 -3.021 0.732", "H -0.429 -1.308 2.879", "H -1.005 -2.737 3.132", "H -4.538 0.676 1.835", "H -4.827 0.492 0.234", "H -2.059 -1.510 1.731", "H -3.746 -0.511 1.050", "H -4.282 1.646 -1.341", "H -5.811 1.682 -1.117"], "intermediate 2": ["F -1.483 -1.331 3.281", "Si -0.791 -1.008 1.828", "Si -0.090 -3.092 0.950", "Si 1.845 -3.059 -0.387", "Si 3.427 -1.558 0.475", "Si 2.489 0.592 0.489", "Si 1.688 1.215 -1.635", "Si 0.458 -0.369 -2.869", "Si 1.493 -2.460 -2.628", "Si -1.795 -0.536 -2.184", "Si 0.896 0.591 2.213", "O -2.227 3.404 3.062", "O -2.152 2.995 -1.192", "O -2.020 -0.348 0.943", "O -3.005 2.029 1.028", "H -1.230 -3.726 0.231", "H 0.215 -3.936 2.142", "H 2.405 -4.443 -0.333", "H 4.643 -1.592 -0.385", "H 3.837 -1.935 1.858", "H 3.537 1.580 0.885", "H 0.889 2.466 -1.458", "H 2.907 1.615 -2.401", "H 0.721 0.029 -4.294", "H 0.661 -3.514 -3.280", "H 2.833 -2.511 -3.284", "H -2.280 0.767 -2.819", "H -2.281 -1.486 -3.261", "H 0.268 1.933 2.372", "H 1.594 0.255 3.486", "H -1.319 3.169 3.318", "H -2.765 3.219 3.850", "H -2.646 2.457 0.167", "H -1.205 3.212 -1.157", "H -2.613 1.088 1.067", "H -2.017 -0.524 -0.093", "H -2.677 2.561 1.837", "H -2.210 2.249 -1.823"], "saddle 3": ["F -1.531 -1.352 3.254", "Si -0.803 -0.997 1.821", "Si -0.094 -3.084 0.951", "Si 1.849 -3.060 -0.376", "Si 3.436 -1.557 0.472", "Si 2.483 0.586 0.527", "Si 1.650 1.224 -1.582", "Si 0.450 -0.368 -2.836", "Si 1.494 -2.457 -2.615", "Si -1.801 -0.539 -2.153", "Si 0.919 0.542 2.279", "O -2.195 3.423 3.022", "O -2.188 3.053 -1.243", "O -1.957 -0.303 0.890", "O -2.963 2.014 0.993", "H -1.222 -3.719 0.213", "H 0.201 -3.939 2.138", "H 2.409 -4.444 -0.328", "H 4.637 -1.575 -0.409", "H 3.873 -1.943 1.844", "H 3.533 1.578 0.908", "H 0.820 2.450 -1.388", "H 2.852 1.658 -2.355", "H 0.680 0.045 -4.260", "H 0.667 -3.507 -3.280", "H 2.832 -2.482 -3.276", "H -2.358 0.708 -2.824", "H -2.310 -1.599 -3.101", "H 0.334 1.892 2.511", "H 1.640 0.137 3.520", "H -1.296 3.182 3.304", "H -2.752 3.264 3.801", "H -2.640 2.463 0.135", "H -1.238 3.258 -1.231", "H -2.538 1.069 1.016", "H -1.958 -0.501 -0.246", "H -2.640 2.553 1.795", "H -2.274 2.328 -1.891"]}, "run_times": ["search by a learned potential (OrbMol-v2) plus a model of solvation (38 atoms): 739 s on 32 vCPUs (Intel Xeon).", "convergence of saddles, with the descents to their ends, by B3LYP-D4 in C-PCM water, in PySCF, 10 runs (38 atoms): 1,058 to 17,600 s each on 16 vCPUs (AMD EPYC).", "relaxation of the lowest candidates by B3LYP-D4 in C-PCM water, in PySCF, 7 runs (26 to 38 atoms): 123 to 1,791 s each on 16 vCPUs (AMD EPYC).", "vibrations by B3LYP-D4 in C-PCM water, in PySCF, 18 runs (26 to 38 atoms): 810 to 1,776 s each on 32 vCPUs (AMD EPYC, Intel Xeon).", "def2-TZVPD single points in PySCF, in four functionals in SMD water, and in ωB97M-V also in C-PCM and a vacuum, 9 runs (38 atoms): 725 to 1,047 s each on 16 vCPUs (AMD EPYC, Intel Xeon).", "search by a learned potential (OrbMol-v2) plus a model of solvation, 3 runs (12 to 29 atoms): 38 to 287 s each on 16 vCPUs (AMD EPYC).", "relaxation of the lowest candidates by B3LYP-D4 in C-PCM water, in PySCF, 2 runs (3 to 12 atoms): 17 to 133 s each on 4 vCPUs (AMD EPYC).", "vibrations by B3LYP-D4 in C-PCM water, in PySCF, 2 runs (3 to 12 atoms): 7 to 235 s each on 4 vCPUs (AMD EPYC, Intel Xeon).", "search by a learned potential (OrbMol-v2) plus a model of solvation (3 atoms): 10 s on 4 vCPUs (AMD EPYC).", "def2-TZVPD single points in PySCF, in four functionals in SMD water, and in ωB97M-V also in C-PCM and a vacuum, 2 runs (26 to 29 atoms): 487 to 718 s each on 8 vCPUs (AMD EPYC, Intel Xeon).", "def2-TZVPD single points in PySCF, in four functionals in SMD water, and in ωB97M-V also in C-PCM and a vacuum, 2 runs (3 to 12 atoms): 18 to 81 s each on 4 vCPUs (AMD EPYC)."]}